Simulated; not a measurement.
{"material": "amorphous SiO₂/largely crystalline HfO₂ with an oxide layer of 50% Sr and 50% Zr", "family": "dipole layers between amorphous silica and largely crystalline hafnia", "design": {"dopant": "Zr", "codopant": "Sr", "share": 50}, "added_cations_1e14_per_cm2": {"Sr": 3.63, "Zr": 3.63}, "method": "Learned potentials made this structure. NEP89 quenched the two films, and PET-MAD relaxed them, and then, with every mass set to 25 u, melted the middle of the stack at 5000 K, held it at 3200 K for 4.5 ps, cooled it to 1400 K in 9 ps and then to 100 K, and relaxed it. r²SCAN at 500 eV (PAW, Γ point, dipole correction) then relaxed it for up to 12 steps, towards 0.12 eV/Å. Atoms tagged 0 stayed where the potentials put them, and those tagged 2 moved as one body. The undoped stacks' and crystalline oxides' values were calculated beforehand in the DFT code, with the same PAW files. A threshold shift is the vacuum step of a blank, which is the same stack with a layer of HfO₂, less this stack's.", "check_against_measurements": "This method missed its check: for six elements, differences between mean shifts were 0.32 V off, where 0.25 was allowed and predicting no change gives 0.44. That supports a large change's direction, and not its size. The other quantities are unchecked. Measured with Sr alone, in other stacks: the most negative of five caps of unknown dose (Kirsch et al., Applied Physics Letters, 2008), whose shifts were 0.25 to 0.6 V in size (Sivasubramani et al., VLSI Symposium 2007). No measured shift was compared for Zr.", "limits": "There is no silicon channel, gate metal or fixed charge, and the layer was put at the interface by hand. The potentials have no explicit long-range electrostatics. PET-MAD's energies favour large dipoles more than r²SCAN's do, so it probably exaggerates differences between layers. The slab's free faces can set its gap. The melt's height is fixed by an assumed volume for each oxide, which the added thickness mostly repeats.", "note": "This is one small glass. Its step scatters from glass to glass by 0.6 to 1.2 V, depending on the layer, so only the mean of many is a prediction. A state's shares are as the DFT code divides it among the atoms, and another division would give other shares.", "zero_of_the_shifts": "The blank only adds HfO₂ to HfO₂, which should shift nothing, yet its vacuum step lies 0.26 ± 0.05 V from that of the stack with no layer, for an unknown cause. So the zero of these shifts is unsure by about that much, and those from the blank were mostly more negative than the measured ones.", "threshold_shift_of_all_cells_V": {"mean": -0.602, "standard_error": 0.078, "cells": 128, "mean_from_the_stack_with_no_layer": -0.338}, "r2SCAN": {"vacuum_step_hafnia_less_silica_eV": -0.463, "slab_gap_eV": 4.428, "highest_filled_state_shares": {"O": 0.95, "Si": 0.0, "Hf": 0.05, "Zr": 0.0, "Sr": 0.0}, "lowest_empty_state_shares": {"O": 0.57, "Si": 0.07, "Hf": 0.14, "Zr": 0.16, "Sr": 0.06}, "threshold_shift_V": -0.889, "largest_force_left_eV_per_angstrom": 0.086, "dopants": {"Sr": {"effective_coordination_number": 5.22, "oxygen_bond_angstrom": 2.546, "share_of_its_oxygens_on_Si": 0.37, "share_of_its_oxygens_on_Hf": 0.58}, "Zr": {"effective_coordination_number": 4.8, "oxygen_bond_angstrom": 2.041, "share_of_its_oxygens_on_Si": 0.47, "share_of_its_oxygens_on_Hf": 0.35}}, "Si_O_Si_bridges": 43, "oxygens_on_one_Si": 10, "O_O_bonds": 0}, "structure_from_the_learned_potentials": {"cell_angstrom": [10.5, 10.5, 29.0], "elements": "O O O O Si O O Si O Si O Si O O O O O Si Si O O Si Si Si O Si O O O Si O O O Si Si O O O Si O Si O O Si O Si O O Si O O O O O Si O O O O O O Si O Si Si O O O Si O O Si O O Hf O O O O O Hf O Hf Hf O O O Hf Hf O Hf Hf O O Hf Hf O O O O O O O O O Hf O O Hf Hf O O O O O O O Hf O O O Hf Hf Hf O Hf Hf O O O Hf O O O Hf O O O Hf O Hf O Hf O Zr O O Zr Sr O O O O O O Sr Sr Zr O Zr O O Sr O", "tags": "11101010110011101010101001111111010100000111000000000001100111001111000111221212221211212222211111112212122121221211212111211122221221122111212211111111111111111111", "positions_angstrom": [[2.638, 5.356, 11.525], [7.809, 8.361, 9.678], [8.328, 3.762, 14.034], [5.884, 2.443, 5.542], [9.729, 1.714, 10.658], [0.564, 1.267, 5.457], [6.981, 2.179, 12.137], [8.22, 1.629, 8.342], [8.816, 6.076, 9.502], [4.028, 5.265, 10.588], [4.979, 0.571, 7.308], [3.121, 4.092, 7.725], [6.811, 10.06, 12.045], [0.601, 9.041, 10.009], [1.739, 7.682, 11.868], [8.508, 2.124, 5.303], [0.003, 9.341, 12.646], [9.2, 8.319, 5.92], [1.549, 8.134, 9.02], [8.0, 7.351, 5.314], [5.835, 0.916, 9.929], [5.835, 0.018, 8.561], [0.305, 9.153, 14.329], [1.862, 1.843, 8.82], [3.276, 1.653, 5.674], [4.389, 7.841, 9.082], [8.529, 2.301, 9.758], [3.46, 4.762, 9.161], [0.003, 5.555, 11.55], [1.379, 6.284, 11.126], [8.055, 4.549, 11.525], [1.33, 6.594, 9.522], [7.012, 6.582, 7.591], [8.924, 5.829, 11.108], [3.934, 6.487, 6.212], [3.027, 8.617, 9.481], [9.583, 1.3, 7.539], [5.411, 6.386, 5.518], [4.66, 1.943, 6.492], [0.157, 7.94, 5.27], [6.974, 6.236, 5.989], [9.342, 0.19, 10.855], [3.069, 1.677, 9.922], [8.149, 3.265, 12.526], [1.915, 0.639, 7.728], [9.534, 1.0, 5.936], [1.792, 3.168, 7.857], [2.84, 7.321, 5.353], [8.152, 7.243, 8.551], [7.395, 0.229, 8.154], [2.162, 9.77, 5.467], [4.149, 7.168, 7.654], [7.429, 4.682, 5.671], [3.195, 5.057, 6.437], [1.643, 8.293, 5.85], [2.22, 10.395, 11.719], [4.709, 6.724, 10.228], [9.048, 9.944, 5.669], [7.467, 2.858, 7.584], [8.56, 7.112, 12.046], [2.481, 2.393, 12.52], [6.093, 0.945, 11.539], [4.41, 3.12, 7.581], [1.981, 0.748, 6.083], [3.079, 1.273, 11.524], [0.612, 1.904, 9.868], [5.477, 8.998, 8.892], [9.617, 2.495, 12.1], [7.337, 3.072, 5.976], [9.196, 7.953, 7.523], [1.437, 8.235, 7.447], [1.208, 9.18, 11.54], [4.42, 9.788, 15.077], [0.348, 8.823, 19.925], [2.132, 0.467, 23.302], [0.38, 6.866, 23.726], [4.185, 5.182, 14.898], [2.136, 9.714, 21.717], [8.362, 3.676, 17.744], [5.633, 9.721, 21.714], [9.131, 0.468, 23.3], [5.632, 7.194, 21.915], [8.975, 9.835, 19.522], [5.632, 0.471, 23.298], [7.421, 8.44, 20.097], [0.424, 3.811, 19.961], [5.632, 1.944, 21.908], [7.483, 1.916, 18.202], [7.383, 8.308, 22.198], [7.383, 4.425, 23.671], [5.632, 5.72, 23.303], [0.384, 3.053, 22.2], [3.884, 4.424, 23.674], [9.47, 6.208, 18.864], [7.481, 6.965, 18.34], [3.409, 2.09, 18.438], [7.101, 0.419, 19.549], [1.189, 9.17, 17.476], [1.913, 6.682, 18.818], [3.57, 9.288, 17.846], [0.382, 4.423, 23.671], [9.133, 7.189, 21.905], [1.772, 1.115, 18.99], [7.385, 6.868, 23.725], [9.225, 0.938, 18.419], [7.383, 3.058, 22.197], [2.132, 7.186, 21.912], [7.268, 5.59, 19.807], [3.881, 8.306, 22.202], [9.001, 4.386, 19.532], [7.383, 9.675, 23.673], [0.381, 9.673, 23.668], [7.37, 3.088, 20.06], [2.132, 1.936, 21.91], [4.247, 0.641, 19.52], [3.877, 8.464, 20.104], [3.88, 6.866, 23.73], [5.592, 4.466, 19.507], [9.134, 1.939, 21.91], [7.743, 6.594, 16.356], [3.724, 3.346, 20.063], [2.206, 4.847, 19.65], [3.882, 3.057, 22.199], [4.115, 7.253, 18.324], [4.043, 5.806, 19.818], [2.186, 9.769, 19.341], [2.132, 5.717, 23.303], [5.632, 4.472, 21.716], [3.882, 1.616, 23.726], [3.884, 9.675, 23.675], [2.654, 9.176, 15.977], [7.381, 1.618, 23.723], [9.13, 9.717, 21.715], [1.844, 4.23, 14.469], [5.57, 9.687, 19.622], [9.133, 4.466, 21.714], [0.382, 1.614, 23.729], [2.59, 4.096, 17.729], [0.245, 7.446, 17.911], [3.256, 7.189, 16.464], [9.132, 5.719, 23.297], [5.609, 5.813, 17.888], [0.383, 8.303, 22.197], [2.135, 4.465, 21.718], [8.385, 9.066, 11.404], [6.696, 0.967, 16.498], [5.919, 8.356, 18.059], [3.723, 3.974, 13.395], [7.309, 9.06, 15.932], [4.968, 2.71, 14.317], [4.838, 4.38, 11.644], [8.879, 8.574, 17.924], [1.077, 10.472, 14.893], [1.441, 8.042, 14.662], [9.334, 8.722, 14.781], [6.435, 4.5, 15.907], [9.45, 6.171, 14.627], [4.938, 1.132, 15.515], [0.566, 6.125, 16.425], [2.422, 5.326, 16.059], [4.573, 0.988, 12.092], [5.484, 2.961, 18.039], [0.632, 2.213, 14.12], [3.323, 1.416, 16.533]]}, "structure_after_r2SCAN": {"cell_angstrom": [10.5, 10.5, 29.0], "elements": "O O O O Si O O Si O Si O Si O O O O O Si Si O O Si Si Si O Si O O O Si O O O Si Si O O O Si O Si O O Si O Si O O Si O O O O O Si O O O O O O Si O Si Si O O O Si O O Si O O Hf O O O O O Hf O Hf Hf O O O Hf Hf O Hf Hf O O Hf Hf O O O O O O O O O Hf O O Hf Hf O O O O O O O Hf O O O Hf Hf Hf O Hf Hf O O O Hf O O O Hf O O O Hf O Hf O Hf O Zr O O Zr Sr O O O O O O Sr Sr Zr O Zr O O Sr O", "tags": "11101010110011101010101001111111010100000111000000000001100111001111000111221212221211212222211111112212122121221211212111211122221221122111212211111111111111111111", "positions_angstrom": [[2.596, 5.405, 11.439], [7.788, 8.296, 9.715], [8.262, 3.646, 13.944], [5.884, 2.443, 5.542], [9.666, 1.61, 10.609], [0.564, 1.267, 5.457], [6.888, 2.11, 12.092], [8.22, 1.629, 8.342], [8.804, 6.0, 9.406], [4.025, 5.288, 10.538], [4.979, 0.571, 7.308], [3.121, 4.092, 7.725], [6.577, 9.985, 12.065], [0.62, 9.105, 9.886], [1.6, 7.67, 11.833], [8.508, 2.124, 5.303], [-0.173, 9.378, 12.34], [9.2, 8.319, 5.92], [1.569, 8.137, 8.998], [8.0, 7.351, 5.314], [5.739, 0.897, 9.928], [5.835, 0.018, 8.561], [-0.323, 9.237, 14.006], [1.862, 1.843, 8.82], [3.276, 1.653, 5.674], [4.417, 7.836, 9.075], [8.551, 2.363, 9.718], [3.436, 4.809, 9.123], [-0.047, 5.472, 11.438], [1.29, 6.277, 11.062], [8.021, 4.449, 11.441], [1.279, 6.607, 9.472], [7.012, 6.582, 7.591], [8.877, 5.735, 11.0], [3.934, 6.487, 6.212], [3.047, 8.578, 9.498], [9.583, 1.3, 7.539], [5.411, 6.386, 5.518], [4.66, 1.943, 6.492], [0.157, 7.94, 5.27], [6.974, 6.236, 5.989], [9.07, 0.135, 10.665], [3.041, 1.704, 9.951], [8.088, 3.16, 12.434], [1.915, 0.639, 7.728], [9.534, 1.0, 5.936], [1.792, 3.168, 7.857], [2.84, 7.321, 5.353], [8.152, 7.243, 8.551], [7.395, 0.229, 8.154], [2.162, 9.77, 5.467], [4.149, 7.168, 7.654], [7.429, 4.682, 5.671], [3.195, 5.057, 6.437], [1.643, 8.293, 5.85], [2.21, 10.318, 11.689], [4.753, 6.722, 10.215], [9.048, 9.944, 5.669], [7.467, 2.858, 7.584], [8.471, 6.991, 11.942], [2.273, 2.31, 12.537], [5.971, 0.896, 11.533], [4.41, 3.12, 7.581], [1.981, 0.748, 6.083], [2.958, 1.256, 11.54], [0.587, 1.776, 9.86], [5.49, 8.992, 8.86], [9.536, 2.342, 12.075], [7.337, 3.072, 5.976], [9.196, 7.953, 7.523], [1.437, 8.235, 7.447], [1.147, 9.173, 11.427], [3.785, 9.752, 14.629], [-0.301, 8.852, 19.476], [1.475, 0.492, 22.826], [-0.278, 6.891, 23.251], [3.685, 5.299, 14.665], [1.478, 9.739, 21.242], [7.759, 3.681, 17.274], [4.976, 9.746, 21.239], [8.474, 0.494, 22.824], [4.975, 7.219, 21.44], [8.332, 9.864, 19.042], [4.975, 0.496, 22.823], [6.782, 8.47, 19.608], [-0.22, 3.832, 19.486], [4.975, 1.969, 21.433], [6.845, 1.928, 17.742], [6.726, 8.333, 21.722], [6.726, 4.451, 23.196], [4.974, 5.746, 22.827], [-0.274, 3.079, 21.724], [3.226, 4.45, 23.199], [8.834, 6.26, 18.446], [6.858, 7.031, 17.917], [2.837, 2.134, 17.923], [6.468, 0.455, 19.093], [0.602, 9.21, 17.126], [1.32, 6.693, 18.388], [2.989, 9.398, 17.424], [-0.275, 4.449, 23.196], [8.476, 7.214, 21.43], [1.16, 1.192, 18.428], [6.728, 6.893, 23.249], [8.584, 0.955, 17.912], [6.726, 3.083, 21.722], [1.475, 7.212, 21.436], [6.643, 5.62, 19.354], [3.224, 8.331, 21.726], [8.368, 4.42, 19.067], [6.725, 9.701, 23.197], [-0.276, 9.698, 23.193], [6.736, 3.115, 19.579], [1.475, 1.962, 21.435], [3.583, 0.696, 19.095], [3.253, 8.501, 19.64], [3.223, 6.892, 23.254], [4.964, 4.502, 19.072], [8.476, 1.965, 21.435], [7.151, 6.67, 15.907], [3.08, 3.365, 19.585], [1.571, 4.849, 19.202], [3.224, 3.082, 21.724], [3.498, 7.282, 17.924], [3.409, 5.825, 19.386], [1.564, 9.874, 18.914], [1.474, 5.742, 22.828], [4.974, 4.497, 21.241], [3.224, 1.642, 23.25], [3.226, 9.7, 23.2], [2.064, 9.215, 15.622], [6.724, 1.643, 23.248], [8.472, 9.742, 21.239], [1.363, 4.371, 14.101], [4.914, 9.75, 19.143], [8.476, 4.492, 21.238], [-0.275, 1.64, 23.254], [1.982, 4.084, 17.291], [-0.36, 7.484, 17.535], [2.643, 7.278, 16.064], [8.475, 5.745, 22.822], [4.992, 5.869, 17.472], [-0.274, 8.328, 21.722], [1.477, 4.491, 21.243], [8.249, 9.034, 11.52], [5.993, 0.924, 16.071], [5.287, 8.403, 17.586], [3.327, 4.076, 13.183], [6.53, 9.013, 15.361], [4.667, 2.919, 14.104], [4.743, 4.345, 11.587], [8.276, 8.615, 17.436], [0.499, 10.481, 14.627], [0.565, 8.002, 14.52], [8.573, 9.025, 13.967], [5.905, 4.527, 15.58], [8.961, 6.134, 14.327], [4.358, 1.142, 14.938], [-0.049, 6.047, 16.148], [1.845, 5.406, 15.715], [4.464, 1.009, 12.149], [4.871, 3.004, 17.6], [0.168, 2.331, 14.375], [2.743, 1.504, 15.967]]}, "run_times": ["melt and quench of 2 cells with the learned potential PET-MAD, 64 runs (164 atoms): 3,184 to 4,962 s each on 4 vCPUs (AMD EPYC, Intel Xeon).", "r²SCAN relaxation, 128 runs (164 atoms): 120 to 1,260 s each on 16 vCPUs (AMD EPYC, Intel Xeon).", "HSE06 single point, 4 runs (164 atoms): 461 to 1,024 s each on 16 vCPUs (AMD EPYC, Intel Xeon)."]}